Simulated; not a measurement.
{"formula": "HfV2", "space_group": "I4_122", "property": "the elastic constants, and the bulk, shear and Young's moduli", "method": {"name": "small strains, starting from the crystal as relaxed in r²SCAN+D4", "program": "our DFT code", "run_in": "r²SCAN+D4", "as_run": ["Our DFT code strained the relaxed crystal, in r²SCAN+D4."], "by_quantity": ["elastic constant C₁₁, elastic constant C₁₂, elastic constant C₁₃, elastic constant C₃₃, elastic constant C₄₄, elastic constant C₆₆: r²SCAN+D4; in the listed cell's axes, as a mean over any domains of the calculated I4_1/amd structure"], "in_general": "The cell is strained slightly along each independent direction, its atoms are relaxed, and the elastic constants are read from the stresses, in the ground state's own method and magnetic order. The moduli are Hill's means for a dense polycrystal at 0 K. They say how a perfect crystal gives at first, and nothing of when it yields or breaks. Our DFT code, VASP or ABINIT gives the forces and stresses, and our own scripts fit the constants to them. Outside our DFT code they also relax the atoms, and they correct VASP's stress for its cutoff."}, "notes": ["Our DFT code strained the relaxed crystal, in r²SCAN+D4."], "values": {"bulk_modulus_in_GPa": 119, "shear_modulus_in_GPa": 34, "Young's_modulus_in_GPa": 94}, "structure": {"cell": {"a": 5.388, "c": 6.885}, "sites": [["Hf", "4a", 0, 0, 0], ["V", "8f", 0.5084, 0.25, 0.125]], "relaxed_in": "r²SCAN+D4", "starting_structure": "a measured one from the Crystallography Open Database"}, "notes_on_the_results": {"notes": ["Elastic constants in GPa (atoms relaxed under strains of about 2%, x along a and y in the plane of a and b): C₁₁ = 151, C₁₂ = 82.2, C₁₃ = 107, C₃₃ = 197, C₄₄ = 28.2, C₆₆ = 53.3.", "A polycrystal, by Hill's mean: bulk modulus 119 GPa, shear modulus 34.4 GPa, Young's modulus 94.1 GPa, Poisson's ratio 0.37.", "A scan of these strained cells with the program dftd4 found no sharp step in D4."]}, "run_times": {"this_calculation": ["Our DFT code, r²SCAN+D4 relaxation in a fixed cell for the elastic constants, 5 runs (12 atoms, 1,690 k-points, spin-polarised): from 99 s (2 steps) to 13 min (6 steps) on 16 vCPUs (AMD EPYC), summing to 41 min.", "dftd4, D4 dispersion coefficients under strain (12 atoms): 2 s on 4 vCPUs (AMD EPYC).", "Together these used 11 vCPU-hours."]}}